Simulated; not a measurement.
{"material": "amorphous Hf₅₁Al₄₉ oxynitride with 34% N", "family": "amorphous high-κ oxides", "design": {"base": "Al", "second": "Hf", "second_percent": 51, "third": null, "third_percent": 0, "fourth": null, "fourth_percent": 0, "nitrogen": 34}, "nominal_atomic_percent": {"Al": 19.6, "Hf": 20.4, "N": 20.4, "O": 39.6}, "method": "One cell of this glass, which learned potentials quenched from the melt and DFT then relaxed. One cell's values scatter about the glass's. Springs kept the hot anions from pairing. So fast a quench leaves more disorder than a real glass has, and the composition may really crystallise or unmix. VASP then calculated the cells in r²SCAN+rVV10 at one k-point, without spin. A cell counts as relaxed if no force is over 0.15 eV/Å. A learned potential proposes how the ions follow a strain or a field, and directions in which it slides are pinned. That can leave one cell's modulus a fifth too high. The moduli are Voigt's averages, an upper bound. Neighbours are counted within 1.32 times the cation's usual distance to its three nearest anions, and their means are over the cations. The mean bond length averages each kind of bond's median. The formation energy is from the elements' crystals and molecules, whose runs had their own cutoff and k-meshes, with no correction. The electrons' responses are plain r²SCAN's. The spectrum is of independent electrons on a finer mesh, with the empty bands raised by HSE06's shift. Tauc's line is fitted where α is 30,000 to 200,000 per cm, and no gap is given where it ends well below the cells' lowest transitions. The index is at 633 nm, from ε∞ in a finite field, with that spectrum's dispersion.", "check_against_measurements": {"summary": "Against measurements on dense films and bulk glasses of oxides and oxynitrides, this method's mean error, and its root-mean-square error in a change, were: density 1% low and 5% (45 cases); Young's modulus 18% low and 21% (29 cases); index 1% high and 3% (34 cases); dielectric constant κ 3% low and 37% (76 cases); Tauc gap 13% low and 23% (31 cases, and 1 with no value). Over amorphous materials of all sorts, they were 1% high and 2% for 50 bond lengths, and 1% high and 13% for 53 coordination numbers. No formation energy or thermal conductivity was compared.", "properties": {"density": {"bar": "met", "least_change_taken_as_resolved": "12%"}, "Young's modulus": {"bar": "missed, with an error in a change of 21% (23% among films), against a bar of 11% and 64% for predicting no change", "least_change_taken_as_resolved": "26%"}, "refractive index": {"bar": "missed, with an error in a change of 4.1% among films, against a bar of 3.5% and 19% for predicting no change", "least_change_taken_as_resolved": "7%"}, "dielectric constant κ": {"bar": "missed, with an error in a change of 37% (45% among films), against a bar of 15% and 90% for predicting no change", "least_change_taken_as_resolved": "57%"}, "Tauc gap": {"bar": "missed, with an error in a change of 23%, against a bar of 9% and 39% for predicting no change", "least_change_taken_as_resolved": "26%"}, "mean bond length": {"bar": "missed, with an error in a change of 2.7% among films, against a bar of 2% and 22% for predicting no change", "least_change_taken_as_resolved": "4%"}, "mean coordination number": {"bar": "missed, with an error in a change of 13% (15% among films), against a bar of 10% and 69% for predicting no change", "least_change_taken_as_resolved": "17%"}}}, "atoms_in_the_cell": {"Al": 19, "Hf": 21, "N": 21, "O": 39}, "density_g_per_cm3": 7.113, "youngs_modulus_gpa": 160.316, "mean_coordination": 5.1, "mean_bond_length_angstrom": 2.01, "formation_energy_ev_per_atom": -2.75, "static_dielectric_constant": 16.255, "refractive_index": 2.139, "tauc_gap_ev": 3.735, "bulk_modulus_gpa": 133.741, "shear_modulus_gpa": 61.65, "electronic_dielectric_constant": 4.385, "hse06_gap_between_levels_at_gamma_ev": 3.325, "failures": [], "structure_from_the_learned_potential": {"cubic_cell_side_angstrom": 10.677, "positions_angstrom": {"Al": [[3.147, 6.601, 7.231], [2.373, 3.371, 8.663], [2.926, 6.54, 10.179], [2.88, 9.585, 6.27], [6.649, 8.397, 4.24], [5.468, 2.423, 3.832], [1.757, 3.486, 1.162], [3.611, 7.441, 4.61], [10.095, 3.226, 6.418], [2.167, 0.271, 0.784], [5.383, 10.487, 10.397], [3.495, 9.273, 9.142], [10.372, 2.844, 9.337], [7.517, 2.156, 1.761], [6.734, 3.142, 6.5], [6.969, 9.78, 2.047], [5.039, 0.022, 4.34], [4.086, 5.678, 2.195], [3.981, 8.685, 1.802]], "Hf": [[10.082, 10.063, 1.679], [5.965, 8.813, 7.061], [8.615, 5.773, 8.139], [9.25, 7.09, 3.457], [1.784, 1.576, 3.671], [8.82, 1.336, 4.484], [10.258, 4.055, 3.071], [5.412, 5.705, 8.749], [5.85, 5.704, 4.622], [0.458, 6.425, 6.059], [10.524, 6.573, 0.705], [9.158, 8.988, 6.574], [9.739, 10.464, 9.233], [1.18, 0.954, 6.867], [7.511, 8.064, 9.861], [4.53, 2.788, 0.411], [4.409, 0.995, 7.67], [1.143, 9.169, 3.865], [7.341, 5.326, 0.929], [3.375, 4.128, 5.518], [7.406, 2.756, 9.349]], "N": [[10.606, 8.111, 2.191], [6.897, 7.097, 8.016], [0.623, 2.739, 7.764], [5.452, 9.476, 3.016], [4.609, 10.263, 6.061], [8.767, 6.425, 10.184], [2.346, 7.796, 5.964], [3.648, 9.92, 0.306], [5.579, 3.672, 5.159], [5.217, 9.999, 8.673], [1.356, 10.558, 2.391], [1.824, 10.668, 5.138], [5.302, 7.672, 5.328], [3.833, 5.726, 4.049], [10.654, 2.319, 4.883], [10.199, 10.531, 7.169], [2.522, 10.407, 7.935], [3.768, 7.477, 8.708], [8.962, 5.563, 2.186], [9.045, 1.551, 9.626], [3.653, 7.03, 1.112]], "O": [[2.0, 5.265, 6.692], [8.07, 9.402, 8.318], [7.398, 9.376, 5.628], [0.609, 10.669, 10.595], [5.84, 4.127, 10.13], [0.767, 4.963, 1.585], [9.906, 7.317, 7.48], [2.281, 3.489, 4.066], [6.479, 9.341, 0.442], [7.624, 6.758, 4.66], [3.148, 2.586, 6.904], [7.936, 3.401, 0.622], [1.207, 3.332, 10.148], [7.894, 8.543, 2.874], [3.676, 2.2, 9.337], [8.528, 2.794, 3.139], [1.208, 6.82, 10.038], [6.575, 1.115, 4.368], [6.163, 6.624, 10.504], [10.318, 8.119, 5.049], [6.957, 4.436, 7.759], [8.08, 0.481, 1.906], [5.828, 2.634, 2.14], [9.784, 4.957, 6.602], [6.097, 1.431, 10.576], [6.207, 1.99, 7.738], [8.386, 2.579, 6.178], [2.973, 8.497, 3.345], [3.452, 4.24, 1.356], [0.016, 5.681, 4.264], [3.291, 4.941, 9.205], [9.082, 4.013, 9.022], [2.805, 1.887, 1.192], [9.125, 9.184, 0.039], [3.994, 1.412, 3.883], [4.548, 5.531, 6.815], [5.962, 5.547, 2.507], [9.812, 10.426, 3.791], [0.569, 2.548, 2.182]]}}, "structure_relaxed_by_dft": {"cubic_cell_side_angstrom": 10.653, "positions_angstrom": {"Al": [[3.139, 6.583, 7.202], [2.346, 3.358, 8.657], [2.913, 6.516, 10.142], [2.868, 9.573, 6.249], [6.632, 8.376, 4.216], [5.471, 2.432, 3.819], [1.761, 3.473, 1.187], [3.593, 7.425, 4.59], [10.061, 3.221, 6.439], [2.157, 0.264, 0.768], [5.367, 10.451, 10.371], [3.476, 9.253, 9.105], [10.35, 2.838, 9.351], [7.543, 2.172, 1.795], [6.706, 3.132, 6.496], [6.951, 9.771, 2.044], [5.029, 0.032, 4.326], [4.087, 5.666, 2.19], [3.961, 8.666, 1.785]], "Hf": [[10.055, 10.04, 1.669], [5.967, 8.811, 7.039], [8.599, 5.758, 8.129], [9.229, 7.067, 3.458], [1.812, 1.551, 3.632], [8.812, 1.315, 4.514], [10.273, 4.045, 3.088], [5.39, 5.697, 8.737], [5.821, 5.7, 4.669], [0.454, 6.421, 6.061], [10.504, 6.546, 0.713], [9.132, 8.971, 6.542], [9.724, 10.438, 9.191], [1.162, 0.983, 6.8], [7.492, 8.058, 9.839], [4.527, 2.776, 0.412], [4.384, 0.996, 7.649], [1.132, 9.138, 3.863], [7.316, 5.312, 0.934], [3.338, 4.114, 5.49], [7.386, 2.734, 9.331]], "N": [[10.578, 8.09, 2.188], [6.882, 7.083, 7.984], [0.633, 2.749, 7.775], [5.431, 9.457, 3.007], [4.598, 10.258, 6.044], [8.733, 6.398, 10.178], [2.338, 7.78, 5.945], [3.639, 9.894, 0.294], [5.548, 3.655, 5.164], [5.203, 9.967, 8.649], [1.348, 10.523, 2.369], [1.846, 10.648, 5.093], [5.276, 7.677, 5.309], [3.819, 5.706, 4.042], [0.006, 2.283, 4.932], [10.151, 10.541, 7.116], [2.496, 10.389, 7.905], [3.763, 7.455, 8.675], [8.962, 5.529, 2.189], [9.025, 1.535, 9.613], [3.644, 7.011, 1.093]], "O": [[1.999, 5.245, 6.674], [8.042, 9.385, 8.275], [7.387, 9.373, 5.584], [0.615, 10.646, 10.542], [5.831, 4.12, 10.116], [0.796, 4.959, 1.608], [9.881, 7.311, 7.478], [2.224, 3.512, 4.019], [6.473, 9.328, 0.443], [7.595, 6.751, 4.656], [3.118, 2.547, 6.853], [7.925, 3.39, 0.625], [1.209, 3.328, 10.154], [7.877, 8.524, 2.852], [3.647, 2.193, 9.314], [8.541, 2.788, 3.172], [1.195, 6.79, 9.991], [6.573, 1.122, 4.357], [6.144, 6.615, 10.473], [10.294, 8.091, 5.043], [6.928, 4.425, 7.749], [8.072, 0.487, 1.905], [5.84, 2.634, 2.13], [9.765, 4.949, 6.596], [6.069, 1.42, 10.541], [6.185, 1.971, 7.723], [8.361, 2.579, 6.186], [2.96, 8.466, 3.32], [3.458, 4.224, 1.357], [0.018, 5.672, 4.273], [3.287, 4.921, 9.167], [9.057, 3.988, 8.998], [2.806, 1.871, 1.218], [9.112, 9.152, 0.023], [3.991, 1.433, 3.862], [4.545, 5.525, 6.769], [5.953, 5.548, 2.517], [9.81, 10.391, 3.793], [0.553, 2.522, 2.168]]}}, "run_times": ["melt and quench on the learned potential PET-MAD-S 1.6 (with VASP's single points, to correct its pressure), 6 runs (100 atoms): 6,760 to 11,207 s each on 4 vCPUs (AMD EPYC).", "r²SCAN+rVV10 relaxation in VASP, 6 runs (100 atoms): 400 to 798 s each on 16 vCPUs (AMD EPYC, Intel Xeon).", "r²SCAN response to a field in VASP, 4 runs (100 atoms): 797 to 1,443 s each on 16 vCPUs (AMD EPYC, Intel Xeon).", "r²SCAN+rVV10 force constants in VASP, 4 runs (100 atoms): 511 to 1,308 s each on 16 vCPUs (AMD EPYC, Intel Xeon).", "r²SCAN+rVV10 elastic constants in VASP, 6 runs (100 atoms): 681 to 1,191 s each on 16 vCPUs (AMD EPYC, Intel Xeon).", "HSE06 levels in VASP, 4 runs (100 atoms): 143 to 218 s each on 16 vCPUs (AMD EPYC, Intel Xeon).", "r²SCAN optical spectrum in VASP, 4 runs (100 atoms): 547 to 796 s each on 16 vCPUs (AMD EPYC)."]}